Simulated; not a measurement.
{"formula": "Ca2Hf7O16", "space_group": "R-3", "property": "surface energy and band edges", "of": {"face": "(0 1 -1 2)", "termination": "O, with O at 0.18 Å and Hf at 0.38 Å beneath it as cut"}, "method": {"name": "r²SCAN on a slab, with HSE06 for the band edges that are marked so", "program": "dft", "known_error": "In our tests on ten faces, ionisation energies were on average 0.4 eV off in HSE06 and 0.8 in r²SCAN, and up to 1.1 and 1.7 too low (MgO), and seven faces' affinities 0.3 and 0.4 eV off on average, and up to 0.9 and 1.2; the surface energy is untested."}, "notes": ["The band edges are the crystal's own, and leave out the face's states in the gap.", "The cut breaks 13.3 Hf–O (2.02 to 2.26 Å) and 10.0 Ca–O (2.49 to 2.55 Å) bonds per nm², for the two new faces together.", "The slab is bare and stoichiometric. A learned potential (PET-OMat) chose its cut and starting positions, from which r²SCAN relaxed it, with its middle held. A reconstruction may have been missed.", "The values leave out spin–orbit coupling.", "The remaining notes are on the crystal's structure and ground state.", "The gap in r²SCAN is typically 20 to 30% too narrow, by our tests."], "structure": {"cell": {"a": 6.327, "c": 26.355}, "sites": [["Ca", "6c", 0, 0, 0.3333], ["Hf", "3a", 0, 0, 0], ["Hf", "18f", 0.0016, 0.3725, 0.8859], ["O", "6c", 0, 0, 0.238], ["O", "6c", 0, 0, 0.4263], ["O", "18f", 0.0077, 0.2882, 0.9596], ["O", "18f", 0.0135, 0.2877, 0.1361]], "relaxed_in": "r²SCAN", "starting_structure": "a calculated one from the Materials Project", "slab": {"atoms": 100, "thickness_A": 20.2, "surface_cell": {"a": 6.33, "b": 9.51, "gamma": 90.0}}}, "values": {"surface_energy_J_per_m2": 1.68, "ionisation_energy_eV": 6.37, "electron_affinity_eV": 1.46, "ionisation_energy_hse06_eV": 7.07, "electron_affinity_hse06_eV": 1.1, "gap_at_face_eV": 3.99, "filled_surface_states_above_valence_top_eV": 0.43, "empty_surface_states_below_conduction_bottom_eV": 0.49, "tensile_surface_stress_averaged_over_directions_N_per_m": 0.6, "outer_atoms_move_out_from_slab_middle_A": {"O": 0.11}}, "ground_state": {"method": "r²SCAN", "program": "dft", "energy_above_hull_meV_per_atom": 3, "magnetic_order": "none"}, "notes_on_the_results": {"notes": ["Another cut of this face gives 1.73 J/m²."]}, "run_times": {"this_property": ["The learned potential PET-OMat, first guess at the structure, which DFT may not use (25 atoms): 11 s on 4 vCPUs (AMD EPYC).", "The learned potential PET-OMat, screening and relaxations of candidate slabs, 4 runs: from 1.7 min (at most 128 atoms, 1 face) to 7.9 min (at most 128 atoms, 13 faces) on 16 vCPUs (AMD EPYC), summing to 15 min.", "r²SCAN relaxation in a fixed cell, 8 runs (cell with vacuum): from 43 s (50 atoms, 9 k-points, 5 steps) to 52 min (150 atoms, 4 k-points, 11 steps) on 16 vCPUs, summing to 97 min.", "r²SCAN single point, 12 runs: from 12 s (50 atoms, 16 k-points, cell with vacuum) to 6.0 min (150 atoms, 6 k-points, cell with vacuum) on 16 vCPUs (AMD EPYC), summing to 19 min.", "r²SCAN single point, 3 runs: from 27 s (50 atoms, 4 k-points, cell with vacuum) to 36 s (25 atoms, 60 k-points) on 4 vCPUs (AMD EPYC), summing to 92 s.", "r²SCAN single point with band energies, 4 runs (cell with vacuum): from 49 s (75 atoms, 16 k-points, bands at 8 k-points) to 14 min (150 atoms, 6 k-points, bands at 14 k-points) on 16 vCPUs (AMD EPYC), summing to 29 min.", "r²SCAN single point with band energies (25 atoms, 25 k-points, bands at 1 k-point): 23 s on 4 vCPUs (Intel Xeon).", "HSE06 single point with band energies (25 atoms, 25 k-points, bands at 2 k-points): 58 s on 16 vCPUs (AMD EPYC).", "HSE06 single point, 3 runs (4 k-points, cell with vacuum): from 31 min (75 atoms) to 1.9 h (100 atoms) on 32 vCPUs, summing to 2.9 h.", "HSE06 single point (50 atoms, 4 k-points, cell with vacuum): 3.2 min on 16 vCPUs (AMD EPYC).", "Together these used 138 vCPU-hours.", "These runs were for 4 cuts of its faces together."]}}